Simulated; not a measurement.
{"material": "amorphous SiO₂/largely crystalline HfO₂ with an oxide layer of 75% Al and 25% Lu", "family": "dipole layers between amorphous silica and largely crystalline hafnia", "design": {"dopant": "Al", "codopant": "Lu", "share": 25}, "added_cations_1e14_per_cm2": {"Al": 5.44, "Lu": 1.81}, "method": "Learned potentials made this structure. NEP89 quenched the two films, and PET-MAD relaxed them, and then, with every mass set to 25 u, melted the middle of the stack at 5000 K, held it at 3200 K for 4.5 ps, cooled it to 1400 K in 9 ps and then to 100 K, and relaxed it. r²SCAN at 500 eV (PAW, Γ point, dipole correction) then relaxed it for up to 12 steps, towards 0.12 eV/Å. Atoms tagged 0 stayed where the potentials put them, and those tagged 2 moved as one body. The undoped stacks' and crystalline oxides' values were calculated beforehand in the DFT code, with the same PAW files. A threshold shift is the vacuum step of a blank, which is the same stack with a layer of HfO₂, less this stack's.", "check_against_measurements": "This method missed its check: for six elements, differences between mean shifts were 0.32 V off, where 0.25 was allowed and predicting no change gives 0.44. That supports a large change's direction, and not its size. The other quantities are unchecked. Measured with Al alone, in other stacks: +40 mV for each 10¹⁴/cm² (Suarez-Segovia et al., IEEE Electron Device Letters), and +0.12 V for 0.56 nm of its oxide (Zheng et al., IEEE Transactions on Electron Devices, 2022). No measured shift was compared for Lu.", "limits": "There is no silicon channel, gate metal or fixed charge, and the layer was put at the interface by hand. The potentials have no explicit long-range electrostatics. PET-MAD's energies favour large dipoles more than r²SCAN's do, so it probably exaggerates differences between layers. The slab's free faces can set its gap. The melt's height is fixed by an assumed volume for each oxide, which the added thickness mostly repeats.", "note": "This is one small glass. Its step scatters from glass to glass by 0.6 to 1.2 V, depending on the layer, so only the mean of many is a prediction. A state's shares are as the DFT code divides it among the atoms, and another division would give other shares.", "zero_of_the_shifts": "The blank only adds HfO₂ to HfO₂, which should shift nothing, yet its vacuum step lies 0.26 ± 0.05 V from that of the stack with no layer, for an unknown cause. So the zero of these shifts is unsure by about that much, and those from the blank were mostly more negative than the measured ones. This layer's mean shift is negative from the blank and positive from the stack with no layer, so the calculation doesn't show which way it moves a threshold.", "threshold_shift_of_all_cells_V": {"mean": -0.041, "standard_error": 0.077, "cells": 127, "mean_from_the_stack_with_no_layer": 0.223}, "r2SCAN": {"vacuum_step_hafnia_less_silica_eV": -0.367, "slab_gap_eV": 4.423, "highest_filled_state_shares": {"Si": 0.0, "O": 0.95, "Hf": 0.05, "Al": 0.0, "Lu": 0.0}, "lowest_empty_state_shares": {"Si": 0.15, "O": 0.65, "Hf": 0.06, "Al": 0.06, "Lu": 0.08}, "threshold_shift_V": -1.774, "largest_force_left_eV_per_angstrom": 0.079, "dopants": {"Al": {"effective_coordination_number": 4.21, "oxygen_bond_angstrom": 1.815, "share_of_its_oxygens_on_Si": 0.36, "share_of_its_oxygens_on_Hf": 0.64}, "Lu": {"effective_coordination_number": 5.47, "oxygen_bond_angstrom": 2.252, "share_of_its_oxygens_on_Si": 0.42, "share_of_its_oxygens_on_Hf": 0.58}}, "Si_O_Si_bridges": 39, "oxygens_on_one_Si": 18, "O_O_bonds": 0}, "structure_from_the_learned_potentials": {"cell_angstrom": [10.5, 10.5, 29.0], "elements": "Si Si O O O Si O Si Si O O Si O O Si O O O O O O Si O O Si Si Si Si O O O Si O O O O Si O Si O O O O O Si O O O Si O O Si O Si O O Si O O O Si O Si O O O O O Si O Si O Hf O Hf O O O O O O O O O Hf Hf Hf Hf O O O O O O O Hf Hf Hf O O O O O Hf Hf O O O O Hf O Hf O O O Hf O Hf Hf O Hf O O Hf O O O O Hf Hf Hf O Hf O O O O O Hf O Hf O O O O O O Al Al O Al Lu O Lu Al Al O O O Al O O O O", "tags": "11010011101110000100101101000010011000100000001101111100010111110011101111111111112121212122211211222122222122221212212212121221212111212111122211111111111111111111", "positions_angstrom": [[7.74, 4.986, 12.812], [5.644, 7.479, 9.689], [6.332, 1.3, 5.37], [0.998, 4.058, 14.229], [5.314, 8.679, 8.577], [4.929, 1.329, 6.223], [3.2, 1.308, 13.162], [7.416, 3.096, 10.359], [1.242, 7.9, 13.184], [9.841, 3.925, 7.097], [5.842, 2.81, 10.416], [0.259, 4.893, 13.055], [0.288, 4.18, 11.58], [1.359, 10.039, 5.616], [8.41, 9.022, 7.564], [3.289, 8.158, 5.797], [5.456, 6.79, 6.593], [7.954, 3.816, 11.658], [3.045, 9.826, 7.809], [9.927, 9.384, 7.135], [4.374, 6.523, 10.163], [8.284, 3.799, 7.558], [2.353, 2.74, 11.06], [7.643, 1.191, 10.35], [10.483, 0.13, 6.262], [0.623, 10.254, 11.449], [7.74, 1.018, 6.144], [6.879, 6.454, 7.288], [4.402, 2.863, 6.304], [0.426, 1.409, 7.132], [2.234, 0.018, 11.117], [3.821, 6.833, 6.576], [3.861, 0.31, 5.533], [4.499, 0.383, 15.16], [0.512, 2.136, 17.322], [8.003, 7.577, 6.959], [0.567, 2.962, 7.523], [3.082, 6.84, 8.054], [1.27, 3.769, 10.382], [7.867, 2.301, 7.131], [8.279, 9.181, 9.156], [9.19, 0.723, 5.39], [6.716, 6.516, 8.907], [3.444, 5.372, 5.949], [4.472, 10.071, 8.583], [1.948, 3.514, 6.949], [9.232, 8.59, 16.375], [4.614, 0.095, 10.127], [2.856, 9.693, 6.179], [7.474, 6.482, 12.3], [6.541, 4.44, 13.729], [3.333, 5.736, 9.208], [5.907, 8.261, 11.065], [3.493, 1.595, 14.781], [8.104, 3.951, 9.15], [0.556, 2.949, 9.141], [3.469, 4.04, 6.899], [0.485, 8.769, 12.011], [7.447, 10.14, 6.926], [7.942, 8.794, 14.262], [2.13, 1.468, 12.008], [10.086, 0.546, 15.218], [7.78, 2.424, 16.198], [9.216, 5.03, 13.497], [3.98, 4.497, 8.404], [5.157, 0.792, 7.757], [2.02, 5.148, 9.931], [8.1, 9.472, 11.773], [0.733, 0.867, 16.304], [7.414, 4.981, 6.863], [8.49, 10.191, 10.416], [0.594, 1.082, 12.445], [7.869, 6.387, 19.543], [9.58, 5.438, 19.307], [7.907, 1.503, 19.478], [7.39, 1.305, 15.073], [9.287, 7.971, 20.009], [2.119, 1.253, 15.558], [0.616, 7.715, 18.137], [0.801, 10.002, 17.24], [2.945, 5.394, 19.233], [9.464, 2.735, 19.989], [2.48, 9.574, 23.622], [5.982, 8.016, 20.016], [2.478, 2.89, 22.096], [6.239, 10.351, 14.448], [5.977, 8.139, 22.102], [9.422, 9.146, 18.435], [4.228, 6.736, 21.616], [10.436, 6.183, 15.906], [9.479, 9.57, 23.627], [7.727, 9.258, 21.809], [2.477, 1.514, 23.569], [4.104, 3.055, 14.883], [1.276, 4.727, 17.696], [4.23, 0.225, 23.194], [2.575, 9.11, 18.254], [5.49, 4.459, 15.4], [2.478, 6.765, 23.572], [0.728, 9.258, 21.806], [0.731, 6.737, 21.615], [5.996, 2.195, 19.835], [0.728, 4.008, 21.804], [5.978, 2.891, 22.096], [7.729, 0.224, 23.195], [2.476, 4.323, 23.623], [7.726, 6.738, 21.616], [3.795, 2.945, 17.849], [4.227, 1.487, 21.612], [7.728, 5.474, 23.195], [0.73, 1.486, 21.611], [9.478, 2.89, 22.096], [3.898, 5.443, 16.363], [5.979, 4.319, 23.625], [7.566, 10.057, 18.91], [4.228, 5.474, 23.197], [7.729, 1.486, 21.612], [5.977, 9.099, 18.27], [0.729, 5.474, 23.194], [9.479, 6.761, 23.569], [0.713, 1.763, 19.392], [4.228, 4.008, 21.808], [2.54, 7.917, 19.896], [9.478, 8.14, 22.1], [6.195, 9.044, 16.223], [4.231, 9.26, 21.805], [9.478, 1.51, 23.565], [9.854, 0.262, 19.468], [2.479, 8.141, 22.099], [4.02, 1.701, 19.313], [0.729, 0.225, 23.192], [4.398, 7.754, 17.926], [4.523, 6.529, 19.582], [2.239, 0.381, 19.233], [5.978, 9.568, 23.63], [5.547, 8.53, 13.58], [9.479, 4.321, 23.623], [4.449, 10.357, 18.374], [0.16, 4.285, 16.031], [6.332, 6.455, 15.631], [0.925, 6.144, 19.35], [5.979, 1.508, 23.563], [7.729, 4.008, 21.806], [5.975, 6.76, 23.571], [8.945, 3.436, 15.772], [2.407, 8.156, 16.366], [8.17, 1.692, 17.562], [0.631, 7.75, 16.253], [5.824, 1.139, 10.915], [10.068, 0.055, 10.288], [7.515, 7.754, 16.016], [4.222, 9.321, 12.092], [0.96, 6.35, 12.896], [4.357, 7.54, 15.675], [7.093, 8.154, 12.539], [3.049, 4.498, 17.658], [5.712, 0.45, 12.515], [6.497, 3.346, 16.566], [0.431, 8.445, 14.51], [9.495, 9.467, 14.836], [6.119, 5.415, 19.394], [7.625, 7.567, 17.897], [2.809, 8.217, 13.27], [2.385, 2.776, 20.042]]}, "structure_after_r2SCAN": {"cell_angstrom": [10.5, 10.5, 29.0], "elements": "Si Si O O O Si O Si Si O O Si O O Si O O O O O O Si O O Si Si Si Si O O O Si O O O O Si O Si O O O O O Si O O O Si O O Si O Si O O Si O O O Si O Si O O O O O Si O Si O Hf O Hf O O O O O O O O O Hf Hf Hf Hf O O O O O O O Hf Hf Hf O O O O O Hf Hf O O O O Hf O Hf O O O Hf O Hf Hf O Hf O O Hf O O O O Hf Hf Hf O Hf O O O O O Hf O Hf O O O O O O Al Al O Al Lu O Lu Al Al O O O Al O O O O", "tags": "11010011101110000100101101000010011000100000001101111100010111110011101111111111112121212122211211222122222122221212212212121221212111212111122211111111111111111111", "positions_angstrom": [[7.874, 4.976, 12.77], [5.658, 7.482, 9.69], [6.332, 1.3, 5.37], [1.146, 4.003, 14.183], [5.314, 8.679, 8.577], [4.929, 1.329, 6.223], [3.367, 1.17, 13.003], [7.495, 3.071, 10.373], [1.375, 7.836, 13.079], [9.841, 3.925, 7.097], [5.917, 2.814, 10.439], [0.373, 4.848, 13.04], [0.352, 4.1, 11.588], [1.359, 10.039, 5.616], [8.41, 9.022, 7.564], [3.289, 8.158, 5.797], [5.456, 6.79, 6.593], [8.088, 3.769, 11.656], [3.045, 9.826, 7.809], [9.927, 9.384, 7.135], [4.386, 6.531, 10.16], [8.284, 3.799, 7.558], [2.421, 2.689, 10.991], [7.733, 1.203, 10.323], [10.483, 0.13, 6.262], [0.708, 10.179, 11.365], [7.74, 1.018, 6.144], [6.879, 6.454, 7.288], [4.402, 2.863, 6.304], [0.426, 1.409, 7.132], [2.298, -0.041, 10.97], [3.821, 6.833, 6.576], [3.861, 0.31, 5.533], [4.669, 0.273, 15.023], [0.76, 2.109, 17.205], [8.003, 7.577, 6.959], [0.567, 2.962, 7.523], [3.082, 6.84, 8.054], [1.315, 3.733, 10.372], [7.867, 2.301, 7.131], [8.279, 9.181, 9.156], [9.19, 0.723, 5.39], [6.716, 6.516, 8.907], [3.444, 5.372, 5.949], [4.472, 10.071, 8.583], [1.948, 3.514, 6.949], [9.471, 8.53, 16.305], [4.68, 0.104, 10.125], [2.856, 9.693, 6.179], [7.602, 6.455, 12.214], [6.668, 4.437, 13.672], [3.344, 5.74, 9.213], [5.986, 8.251, 11.052], [3.686, 1.502, 14.634], [8.104, 3.951, 9.15], [0.556, 2.949, 9.141], [3.469, 4.04, 6.899], [0.575, 8.69, 11.916], [7.447, 10.14, 6.926], [8.144, 8.762, 14.199], [2.236, 1.382, 11.899], [10.251, 0.501, 15.154], [7.982, 2.451, 16.144], [9.337, 5.053, 13.476], [3.98, 4.497, 8.404], [5.157, 0.792, 7.757], [2.037, 5.131, 9.928], [8.192, 9.464, 11.749], [0.941, 0.828, 16.195], [7.414, 4.981, 6.863], [8.555, 10.195, 10.396], [0.719, 0.985, 12.392], [8.123, 6.38, 19.468], [9.826, 5.43, 19.213], [8.202, 1.477, 19.404], [7.564, 1.337, 15.023], [9.581, 7.95, 19.92], [2.298, 1.198, 15.387], [0.899, 7.693, 18.059], [1.051, 9.968, 17.129], [3.203, 5.404, 19.179], [9.759, 2.717, 19.901], [2.775, 9.564, 23.537], [6.269, 8.005, 19.93], [2.772, 2.88, 22.011], [6.482, 10.345, 14.397], [6.272, 8.129, 22.017], [9.698, 9.128, 18.353], [4.523, 6.726, 21.531], [10.719, 6.134, 15.856], [9.774, 9.561, 23.542], [8.022, 9.248, 21.724], [2.772, 1.504, 23.484], [4.317, 2.954, 14.735], [1.506, 4.671, 17.693], [4.525, 0.215, 23.109], [2.846, 9.1, 18.166], [5.638, 4.403, 15.341], [2.773, 6.755, 23.486], [1.023, 9.248, 21.721], [1.026, 6.727, 21.53], [6.286, 2.182, 19.753], [1.023, 3.998, 21.718], [6.273, 2.881, 22.011], [8.024, 0.214, 23.11], [2.771, 4.313, 23.538], [8.021, 6.728, 21.531], [4.059, 2.931, 17.747], [4.522, 1.477, 21.527], [8.023, 5.464, 23.11], [1.025, 1.476, 21.526], [9.773, 2.88, 22.011], [4.088, 5.415, 16.304], [6.274, 4.309, 23.54], [7.848, 10.044, 18.813], [4.523, 5.464, 23.112], [8.024, 1.476, 21.527], [6.251, 9.098, 18.196], [1.024, 5.464, 23.109], [9.774, 6.751, 23.484], [1.004, 1.759, 19.301], [4.523, 3.998, 21.723], [2.824, 7.935, 19.816], [9.773, 8.13, 22.015], [6.463, 9.045, 16.156], [4.526, 9.251, 21.72], [9.773, 1.5, 23.48], [10.143, 0.251, 19.359], [2.774, 8.131, 22.014], [4.319, 1.696, 19.221], [1.024, 0.215, 23.107], [4.654, 7.765, 17.838], [4.787, 6.538, 19.499], [2.514, 0.373, 19.113], [6.272, 9.558, 23.545], [5.708, 8.502, 13.565], [9.774, 4.311, 23.538], [4.739, 10.363, 18.289], [0.39, 4.234, 16.023], [6.552, 6.422, 15.578], [1.167, 6.14, 19.301], [6.274, 1.498, 23.478], [8.024, 3.998, 21.721], [6.27, 6.75, 23.486], [9.14, 3.475, 15.732], [2.66, 8.139, 16.262], [8.401, 1.711, 17.492], [0.896, 7.711, 16.183], [5.899, 1.144, 10.902], [10.136, 0.017, 10.229], [7.742, 7.713, 15.959], [4.354, 9.362, 12.125], [1.102, 6.283, 12.819], [4.614, 7.522, 15.602], [7.22, 8.117, 12.507], [3.276, 4.475, 17.634], [5.907, 0.45, 12.491], [6.683, 3.348, 16.514], [0.634, 8.396, 14.431], [9.704, 9.408, 14.776], [6.368, 5.417, 19.313], [7.863, 7.538, 17.817], [2.933, 8.168, 13.115], [2.678, 2.761, 19.952]]}, "run_times": ["melt and quench of 2 cells with the learned potential PET-MAD, 64 runs (164 atoms): 2,126 to 6,002 s each on 4 vCPUs (AMD EPYC, Intel Xeon).", "r²SCAN relaxation, 128 runs (164 atoms): 113 to 1,000 s each on 16 vCPUs (AMD EPYC, Intel Xeon).", "HSE06 single point, 4 runs (164 atoms): 379 to 558 s each on 16 vCPUs (AMD EPYC)."]}